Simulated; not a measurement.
{"formula": "Ni2FeS4", "space_group": "Imma", "property": "orbital make-up of the electronic states", "method": {"name": "r²SCAN, with Löwdin's projections of the states", "program": "our DFT code", "known_error": "In our tests on 61 crystals, our DFT code and VASP agreed within 0.05 eV on a centre and 1 point on a share nine times in ten, but another choice of orbitals often changes a share by 10 to 60% of itself, and typically moves a centre by 0.1 eV, or by 0.3 for an early metal's d and 0.7 for a metal's p."}, "notes": ["Our DFT code projects the states on free atoms' orbitals, made orthogonal by Löwdin's method, and our own script averages over energy, so counts and shares are approximate.", "A shell's centre is the mean energy of the middle 80% of its filled states, over all its element's atoms, and its marks are the means around their 10% and 90% points. Its count includes its share of the bonds, so a formally empty shell has one too.", "Energies are from the Fermi level, and states are counted down to −12 eV, or −17 for S 3p. A shell may have gaps between its marks, so its centre is a mean and needn't be a level. Weight in a distant band can pull a mark far out, and the centre too.", "Densities of states are of both spins, and are converged to about 5%, except beside narrow peaks and in dips. Those at the Fermi level are averaged over about 0.1 eV, so beside a steep edge they take in its tail.", "The rest of the states lies in shells that aren't named, such as most elements' outer s, or in no orbital, as between the atoms. Most metals' empty p shells aren't projected on, so their neighbours' counts and shares take in part of that weight.", "The remaining notes are on the crystal's structure and ground state.", "Without a U, r²SCAN can turn an insulating sulfide or selenide with moments into a metal, as r²SCAN did GaV₄S₈ in our tests, though most such metals had no gap in HSE06 either.", "r²SCAN can give a metal moments that are too large, or that the real one lacks, and can choose the wrong order."], "values": {"filled_shells": {"Ni 3d": {"electrons_per_atom": 8.6, "centre_eV": -2.48, "lower_mark_eV": -4.8, "upper_mark_eV": -0.9}, "Fe 3d": {"electrons_per_atom": 6.6, "centre_eV": -2.51, "lower_mark_eV": -5.1, "upper_mark_eV": -0.5}, "S 3p": {"electrons_per_atom": 4.5, "centre_eV": -4.49, "lower_mark_eV": -6.7, "upper_mark_eV": -1.5}}, "states_at_the_fermi_level_per_eV_per_atom": 0.37, "mean_states_per_eV_per_atom_in_ranges_from_the_fermi_level": {"−1.5 to 0 eV": 0.78, "−0.3 to 0 eV": 0.5, "0 to 0.3 eV": 0.36, "0 to 1.5 eV": 0.63}, "shares_at_the_fermi_level_percent": {"S 3p": 36, "Ni 3d": 29, "Fe 3d": 29, "the rest": 6}, "states_at_the_fermi_level_per_eV_per_atom_of_its_element": {"Ni 3d": 0.38, "Fe 3d": 0.75, "S 3p": 0.23}}, "structure": {"cell": {"a": 6.498, "b": 6.73, "c": 9.427}, "sites": [["Ni", "4a", 0, 0, 0], ["Ni", "4e", 0, 0.25, 0.6273], ["Fe", "4c", 0.25, 0.25, 0.25], ["S", "8h", 0, 0.0148, 0.2424], ["S", "8i", 0.2363, 0.25, 0.0102]], "relaxed_in": "r²SCAN", "starting_structure": "a calculated one from the Alexandria database"}, "ground_state": {"method": "r²SCAN", "program": "our DFT code", "energy_above_hull_meV_per_atom": 33, "magnetic_order": "ferrimagnetic"}, "notes_on_the_results": {"notes": ["Within 1.5 eV of the Fermi level the density of states, per eV and atom and averaged over about 0.1 eV, is highest (1.09) at −1.05 eV. Within 1.5 eV of the Fermi level it is lowest (0.34) at +0.10 eV.", "The remaining notes are on the crystal's structure and ground state.", "The crystal lies 33 meV per atom above another structure of this formula, one from the Materials Project in space group Fd-3m."]}, "run_times": {"this_property": ["Our DFT code, r²SCAN single point with density of states (14 atoms, 8×8×8 k-mesh, 14×14×14 k-mesh for the density of states, spin-polarised): 2.3 min on 16 vCPUs (AMD EPYC)."]}}